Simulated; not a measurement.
{"formula": "Ag3AsS3", "space_group": "R3c", "property": "point defect", "of": {"defect": "As vacancy"}, "method": {"name": "r²SCAN supercell at one k-point, searched from several starting structures in PBEsol, corrected for its size, and set against HSE06's band edges", "program": "VASP 6.6.1, with our DFT code for the band edges and the permittivity, and pydefect 0.10.1 for the correction", "known_error": "This sort of defect wasn't checked systematically, but donors' levels deeper than 0.1 eV were 0.4 eV from measured ones on average, and anion vacancies' 0.6 eV; formation energies were 0.5 eV off for Schottky and Frenkel pairs, nearly all in halides, and a like calculation of neutral oxygen vacancies was 0.8 eV off."}, "notes": ["Only the nearest neighbours are listed, so longer bonds may be left out.", "The remaining notes are on the crystal's structure and ground state.", "r²SCAN puts Cu's and Ag's filled d levels too high, so such a compound's gap is typically 0.6 to 1.1 eV too narrow, and can close."], "caution": "Some of these results are doubtful; see the notes after them.", "values": {"stable_charges": null, "transition_levels": null, "formation_energy_with_fermi_level_at_valence_band_top_eV": null, "formation_energy_with_fermi_level_in_mid_gap_eV": null}, "structure": {"cell": {"a": 10.733, "c": 9.138}, "sites": [["Ag", "18b", 0.0374, 0.4135, 0], ["As", "6a", 0, 0, 0.1167], ["S", "18b", 0.2155, 0.0996, 0.9971]], "relaxed_in": "r²SCAN", "starting_structure": "a measured one from the Crystallography Open Database"}, "ground_state": {"method": "r²SCAN", "program": "our DFT code", "energy_above_hull_meV_per_atom": 0, "magnetic_order": "none"}, "notes_on_the_results": {"notes": ["Charges from +1 to −3 were calculated, in a supercell of 56 atoms whose images lie 10.7 Å apart. There, at one mean-value k-point, away from Γ, VASP relaxed 26 defect structures with PBEsol, and then, with r²SCAN, the best at each charge that the defect held. A relaxation stops, often at its first step in the second functional, once it is predicted to gain under 4 meV more in the first or 8 meV in the second, and that gain is counted. One that runs out of steps may have up to 50 meV left. The size correction (after Kumagai and Oba) uses a static permittivity taken as 10.4 to 18.3 by axis. In our DFT code's perturbation theory with r²SCAN a polar vibration is too near zero in frequency to fix the permittivity, and that vibration is taken as real and very soft.", "The band edges are HSE06's, by our DFT code, 1.9 eV apart. Aligned by the mean electrostatic potential, HSE06's valence-band top lies 0.39 eV below r²SCAN's, and its conduction-band bottom 0.17 eV above r²SCAN's, whose gap is 1.34 eV with the supercell's settings. Unless it is said below, a deep level stays put while those edges move, so its depth changes by that edge's shift.", "The defect's levels aren't settled, since at a charge of +1, −1 and −3 the whole cell rearranged. Started from the same rearrangement, the perfect supercell gains nothing that matters in PBEsol, so the rearrangement is the defect's own, and reaches too far for this cell.", "The study goes on without counting those runs of the defect, so none of the numbers below is settled. That leaves no calculated state at a charge of −3, though one there may be stable. It may lie far lower, so any formation energy below may be far too high, and any charge beyond those that were calculated is a guess. As the Fermi level rises through the gap, the defect's charge goes from +1 to 0, then −1, then −2. (+1/0) lies 0.17 eV above the valence-band top and 1.72 eV below the conduction-band bottom. (0/−1) lies 0.29 eV above the valence-band top and 1.61 eV below the conduction-band bottom. (−1/−2) lies 0.94 eV above the valence-band top and 0.96 eV below the conduction-band bottom. But one of the defect's orbitals is on the border between those that move with their band edge and those that don't, which leaves its deepest level (between 0.57 and 0.94 eV from the nearer band edge) and its level (−1/−2) unsettled.", "At a charge of −2, with one unpaired electron and 49% of the atoms' spin on two S, one Ag atom nearby moves 1.0 Å towards the site, and then has 3 S at 2.48 to 2.67 Å and 2 Ag at 2.89 to 2.96 Å, while 4 other Ag atoms move 0.5 to 0.9 Å towards the site. At a charge of −1, one S atom nearby moves 1.1 Å, and then has 1 S at 2.13 Å and 2 Ag at 2.43 to 2.48 Å. At a charge of 0, with one unpaired electron and 46% of the atoms' spin on two S, one Ag atom nearby moves 1.4 Å towards the site, and then has 4 S at 2.54 to 2.88 Å and 2 Ag at 2.92 to 3.06 Å, and two S have formed a bond of 2.08 Å. At a charge of +1, one S atom nearby moves 1.3 Å towards the site, and then has 1 S at 2.06 Å.", "Formation energy, not settled: 0.91 eV with the Fermi level in mid-gap (1.41 eV at the valence-band top and −0.99 eV at the conduction-band bottom), under the conditions of growth that favour the defect most, with a chemical potential, counted from the element at 0 K, of −0.41 eV for As, in equilibrium with solid Ag₇AsS₆ from the Materials Project and solid Ag₃AsS₄ from the Materials Project. Under the conditions that favour it least, it costs 0.26 eV more. Where the energy is below zero, the defect would form until it had moved the Fermi level.", "At a charge of −1 the defect can capture an electron from the conduction-band bottom, which frees 0.96 eV. Its luminescence isn't settled, since its level (−1/−2) turns on whether one of its orbitals moves with a band edge, which is in doubt, so these numbers are only for information. The atoms then move, by 17.0 amu^½ Å in mass-weighted distance, and give 1.23 eV to phonons, which is more than that, so it gives off no light. Of that relaxation, 0.07 eV is the correction for the cell's size, mostly for the ions' polarisation beyond it. The motion and its forces are only those within the cell. By the forces that set off that motion, the phonons' mean energy is 11 meV, and so the Huang–Rhys factor is 115. The two states' parabolas cross 0.01 eV up, which is the classical barrier to capture without light. Any error in HSE06's gap passes into these energies.", "At a charge of +1, −1 and −3 at least one starting structure didn't settle, or rearranged the whole cell, and is left out. At a charge of −1 or above, the vacancy's holes can bond the anions around it in many ways. So further starting structures brought those anions together, or moved one towards the empty site. The most promising new structures, if any, were also relaxed in r²SCAN, and count where it finds them clearly lower. A still lower one isn't ruled out. Not every starting structure settled in the search for a distortion that traps a hole at a charge of −1, so a lower state at a charge of 0 may have been missed. (+1/0) lies inside r²SCAN's own valence band, and is in the gap only if it really stays put while that edge moves to HSE06's.", "These further numbers aren't settled. States at a charge of +1, −1 and −3 aren't counted, since the whole cell rearranged. If they are counted, then by r²SCAN's own states, at +1, 0, −1, −2 and −3, (+1/−1) lies 0.34 eV above the valence-band top, and (−1/−3) lies 0.63 eV above the valence-band top. The formation energy in mid-gap is then 0.18 eV, under the conditions of growth that favour the defect most. At a charge of 0 the search for a trapped hole found one that is bound by 0.23 eV, but without the hole that structure relaxes in PBEsol to 0.18 eV below the counted one at −1. The distortion that traps the hole costs 0.36 eV, so that its light would peak at 1.31 eV.", "Another form of this crystal is 5 meV per atom lower, so this one may be unstable to a distortion that this supercell can't hold."]}, "run_times": {"this_property": ["Our DFT code, r²SCAN single point (14 atoms, 54 k-points): 9 s on 4 vCPUs (AMD EPYC 9R45).", "Our DFT code, HSE06 single point with band energies (14 atoms, 54 k-points, bands at 4 k-points): 1.9 min on 16 vCPUs (AMD EPYC).", "Our DFT code, r²SCAN single point with band energies (14 atoms, 80 k-points, bands at 4 k-points): 12 s on 4 vCPUs (Intel Xeon 6975P-C).", "Our DFT code, r²SCAN DFPT Γ-point phonons, permittivity and Born charges with their ground state (14 atoms, 54 k-points, further k-points of its own for the field's response): 77 s on 16 vCPUs (AMD EPYC).", "Our DFT code, r²SCAN DFPT Γ-point phonons with their ground state (14 atoms, 176 k-points): 96 s on 16 vCPUs (AMD EPYC).", "pydefect, finite-size charge corrections, 36 runs: 2 to 6 s each on 4 vCPUs (AMD EPYC), summing to 89 s.", "Its runs, timed or not, include those on the perfect crystal, and any on an element, but not those behind its hull of competing phases."]}}